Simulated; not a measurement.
{"formula": "Co3Ru", "space_group": "I4/mmm", "property": "electric field gradients and quadrupole couplings", "method": {"name": "r²SCAN", "program": "dft", "known_error": "In our tests on 74 crystals, none a known magnet or with a U, 83 quadrupole couplings lay typically 10% from the measured ones, but small ones can be far off, and in four salts with nearly degenerate d orbitals Fe's Mössbauer splittings were mostly 1.6 to 3 times too large."}, "notes": ["The gradients are for atoms at rest. Vzz is the tensor's principal value of largest size. A coupling is the size of eQVzz/h, for the isotope's tabulated quadrupole moment Q (Stone, IAEA, INDC(NDS)-0833, 2021). A site's number counts its element's sites in the structure's order.", "The gradients are those of the magnetic state, whose order, uneven filling of the orbitals or slight distortion can give a site a gradient or an asymmetry that the structure's symmetry forbids. Where it makes a site's atoms differ, the largest is given. An NQR line leaves out the hyperfine field of that order, which would split it.", "The remaining notes are on the crystal's structure and ground state.", "r²SCAN puts the magnetic metals Cr, Fe and Co too low in energy beside many of their compounds, so one that has been made can seem unstable, most of all where that element is among its competing phases.", "r²SCAN can give a metal moments that are too large, or that the real one lacks, and can choose the wrong order."], "caution": "Some of these results are doubtful; see the notes after them.", "values": {"sites": {"Co1": {"Vzz_1e21_V_per_m2": 1.39, "asymmetry": 0.0, "Vzz_axis": "along c", "isotope": "59Co", "quadrupole_coupling_size_MHz": 14.1, "highest_NQR_line_MHz": 3.02}, "Co2": {"Vzz_1e21_V_per_m2": -1.13, "asymmetry": 0.0, "Vzz_axis": "along c", "isotope": "59Co", "quadrupole_coupling_size_MHz": 11.4, "highest_NQR_line_MHz": 2.45}, "Ru": {"Vzz_1e21_V_per_m2": -0.85, "asymmetry": 0.0, "isotope": "101Ru", "quadrupole_coupling_size_MHz": 9.42, "highest_NQR_line_MHz": 2.83}}}, "structure": {"cell": {"a": 3.637, "c": 7.188}, "sites": [["Co", "2a", 0, 0, 0], ["Co", "4d", 0, 0.5, 0.25], ["Ru", "2b", 0, 0, 0.5]], "relaxed_in": "r²SCAN", "starting_structure": "a calculated one from the Open Quantum Materials Database"}, "ground_state": {"method": "r²SCAN", "program": "dft", "energy_above_hull_meV_per_atom": 139, "magnetic_order": "ferromagnetic"}, "notes_on_the_results": {"notes": ["By Löwdin's projections, Co1's d orbitals hold 7.68 electrons, and dxy + dx²−y² − (dxz + dyz)/2 − dz² is −0.05, with z along the axis of Vzz; Co2's d orbitals hold 7.69 electrons, and dxy + dx²−y² − (dxz + dyz)/2 − dz² is +0.01, with z along the axis of Vzz. These counts move charge from anions to cations, so they compare only between sites with like neighbours, and to about 0.03 electron. A positive imbalance makes Vzz more positive, but uneven p orbitals, which aren't counted, often outweigh it.", "At Ru, a coarser mesh of k-points may change the gradient by up to a quarter, or by 0.04 × 10²¹ V/m² where it is small.", "The remaining notes are on the crystal's structure and ground state.", "Learned potentials relaxed some other structures of this formula and put them higher, and DFT didn't calculate them, so one may still be lower.", "The ground state leaves out spin–orbit coupling, which is strong on Ru, and can change or remove the moments, and with them the order and any gap."]}, "run_times": {"this_property": ["r²SCAN single point with electric field gradients, 2 runs (4 atoms, spin-polarised): 46 s (8,192 k-points) and 81 s (21,296 k-points) on 16 vCPUs (AMD EPYC).", "r²SCAN single point (4 atoms, 4,500 k-points, spin-polarised): 1.7 min on 4 vCPUs (AMD EPYC).", "Together these used 41 vCPU-minutes."]}}